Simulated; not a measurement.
{"formula": "LuZn3", "space_group": "Pnma", "property": "electric field gradients and quadrupole couplings", "method": {"name": "r²SCAN", "program": "dft", "known_error": "In our tests on 74 crystals, 83 quadrupole couplings of various elements lay typically 10% from the measured ones, and within 25% four times in five, though small ones can be far off."}, "notes": ["The gradients are for atoms at rest. Vzz is the tensor's principal value of largest size. A coupling is the size of eQVzz/h, for the isotope's tabulated quadrupole moment Q (Stone, IAEA, INDC(NDS)-0833, 2021). A site's number counts its element's sites in the structure's order.", "Spin–orbit coupling is left out, which can move the gradients at and beside Lu. In our tests it moved some heavy elements' by next to nothing, and Bi's in Bi₂Se₃ by over half."], "caution": "Some of these results are doubtful; see the notes after them.", "values": {"sites": {"Lu": {"Vzz_1e21_V_per_m2": 5.64, "asymmetry": 0.06, "isotope": "175Lu", "quadrupole_coupling_size_MHz": 476, "highest_NQR_line_MHz": 102}, "Zn1": {"Vzz_1e21_V_per_m2": 3.01, "asymmetry": 0.57, "Vzz_axis": "towards a neighbouring Zn", "isotope": "67Zn", "quadrupole_coupling_size_MHz": 8.87, "highest_NQR_line_MHz": 2.52}, "Zn2": {"Vzz_1e21_V_per_m2": 3.49, "asymmetry": 0.62, "Vzz_axis": "at 81° to its shortest bond (to Zn)", "isotope": "67Zn", "quadrupole_coupling_size_MHz": 10.3, "highest_NQR_line_MHz": 2.9}, "Zn3": {"Vzz_1e21_V_per_m2": -2.73, "asymmetry": 0.74, "Vzz_axis": "at 23° to its shortest bond (to Zn)", "isotope": "67Zn", "quadrupole_coupling_size_MHz": 8.06, "highest_NQR_line_MHz": 2.23}}}, "structure": {"cell": {"a": 6.57, "b": 4.247, "c": 9.834}, "sites": [["Lu", "4c", 0.2215, 0.25, 0.1647], ["Zn", "4c", 0.0792, 0.25, 0.8533], ["Zn", "4c", 0.2812, 0.25, 0.4578], ["Zn", "4c", 0.4609, 0.25, 0.8964]], "relaxed_in": "r²SCAN", "starting_structure": "a calculated one from the Materials Project"}, "ground_state": {"method": "r²SCAN", "program": "dft", "energy_above_hull_meV_per_atom": 0, "magnetic_order": "none"}, "notes_on_the_results": {"notes": ["At Lu, a coarser mesh of k-points may change the gradient by up to a quarter, or by 0.04 × 10²¹ V/m² where it is small."]}, "run_times": {"this_property": ["r²SCAN single point with electric field gradients, 2 runs (16 atoms): 20 s (324 k-points) and 31 s (700 k-points) on 16 vCPUs (AMD EPYC)."]}}